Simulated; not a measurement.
{"series": "H beside an impurity on one Ga site of GaN (at Ga113) in a stack of Al₂SiO₅ on GaN(0001), by the impurity", "what_changes": "the impurity", "about": "These values are gathered from the members' own records, and the series may have further members that aren't given here. A pair of members is compared in the methods that have both. The methods disagree on it if two put it in opposite orders, each by more than any stated margin, and it's otherwise too close to tell if one is within that margin. Signs are counted likewise. A percentage is null where the mean size is within the margin. Agreement between methods doesn't show that they're right.", "quantities": [{"quantity": "the binding energy against the free atoms or radicals, in eV, with the Fermi level at mid-gap in GaN", "methods_and_checks": ["Plane-wave PAW DFT, with waves that fade out about a cutoff of 510 eV and end at 561, the one k-point (¼, ¼, ¼) and 0.01 eV of Gaussian smearing. The meta-GGA r²SCAN and the screened hybrid HSE06 each relaxed all the atoms, at a fixed lattice. The learned potential PET-MAD proposed the forms. Each defect is in its lowest held charge, and a group such as OH is whole unless a note says otherwise. A layer's band edges are calculated apart, in the same functional on a k-mesh, and lined up by the potential at its inner atoms. They are the bulk material's, and lack a thin layer's confinement, though a monolayer's are those of the lone sheet. A crystal's have r²SCAN's shift from spin–orbit coupling, which nothing else has, and a glass's lie in the tails of its bands. Against 10 measured activation energies of H₂'s reaction with dangling bonds and of the H's loss, with zero-point terms, HSE06 was 0.35 eV off on average (16% of their size). That missed our marks, but beat predicting no change between like cases. The others' mean misses were: HISS 0.36 eV (17%), r²SCAN 0.39 eV (18%). At the Si and Ge of a channel, its barriers counted from H₂ in the gas were on average 0.33 eV too low (21%), and its energies to free an H atom 0.48 eV too high (18%). Some of the measured barriers count from H₂ dissolved in the oxide, which could move that first error by 0.1 eV (6%) either way. Those are all in Si, SiGe, SiC or SiO₂, and no other material's, passivant's or step's energy was checked. r²SCAN's anharmonic X–H stretches were on average 2.6% from 12 measured ones, some of them on free surfaces. That failed our check, as it did no better between like cases than predicting no change. Against 10 measured levels of dangling bonds at Si and SiC under SiO₂, HSE06 was 0.58 eV off on average (28% of the gap). That failed our check, as it did no better between like cases than predicting no change. On Si its +1/0 levels were on average 0.31 eV too low (28%), and its 0/−1 levels 0.13 eV too high (12%). On SiC those of a C adatom over a second-layer C, which may not be the measured centre, were 2.01 eV too high (62%). On the hollow site, which was tried afterwards, its +1/0 level was 0.43 eV too low (13%), and its 0/−1 level 0.92 eV too high (28%). Against 46 measured levels of main-group defects in bulk crystals, placed in the middle of such stacks' channels, HSE06 gave a value for 43, and was 0.13 eV off on average (7% of the gap). That missed our marks, but beat predicting no change between like cases. Against 24 measured levels of transition metals placed likewise, HSE06 was 0.18 eV off on average (13% of the gap). That passed our check. Against 9 measured levels in insulators, which are less surely assigned, HSE06 gave a value for 7, and was 0.54 eV off on average (8% of the insulator's calculated gap), mostly too low. That missed our marks, but beat predicting no change between like cases. Against 36 measured valence offsets at insulators, HSE06 was 0.73 eV off on average (36% of their size), mostly too low. That missed our marks, but beat predicting no change between like cases. HSE06's isotropic hyperfine couplings were a median of 22% from 9 measured ones. That missed our marks, but beat predicting no change between like cases."], "members": [{"member": "Mg", "note": "At mid-gap HSE06 has the charge −1 when bare, and 0 with the passivant.", "HSE06": 2.8, "HISS": 2.81, "r²SCAN": 2.66}, {"member": "Si", "note": "At mid-gap HSE06 has the charge +1 when bare, and +2 with the passivant. In HSE06's charge +1 the passivant is beyond a covalent bond's length from every atom of the stack. In HSE06's charge +2 and +1 the passivant isn't bonded to Si276, as it is in the rest. A level between the two sorts moves the passivant, which may have a barrier."}]}, {"quantity": "the energy that passivation takes up, in eV, with atoms exchanged with their elements and the Fermi level at mid-gap in GaN", "methods_and_checks": ["Plane-wave PAW DFT, with waves that fade out about a cutoff of 510 eV and end at 561, the one k-point (¼, ¼, ¼) and 0.01 eV of Gaussian smearing. The meta-GGA r²SCAN and the screened hybrid HSE06 each relaxed all the atoms, at a fixed lattice. The learned potential PET-MAD proposed the forms. Each defect is in its lowest held charge, and a group such as OH is whole unless a note says otherwise. A layer's band edges are calculated apart, in the same functional on a k-mesh, and lined up by the potential at its inner atoms. They are the bulk material's, and lack a thin layer's confinement, though a monolayer's are those of the lone sheet. A crystal's have r²SCAN's shift from spin–orbit coupling, which nothing else has, and a glass's lie in the tails of its bands. Against 10 measured activation energies of H₂'s reaction with dangling bonds and of the H's loss, with zero-point terms, HSE06 was 0.35 eV off on average (16% of their size). That missed our marks, but beat predicting no change between like cases. The others' mean misses were: HISS 0.36 eV (17%), r²SCAN 0.39 eV (18%). At the Si and Ge of a channel, its barriers counted from H₂ in the gas were on average 0.33 eV too low (21%), and its energies to free an H atom 0.48 eV too high (18%). Some of the measured barriers count from H₂ dissolved in the oxide, which could move that first error by 0.1 eV (6%) either way. Those are all in Si, SiGe, SiC or SiO₂, and no other material's, passivant's or step's energy was checked. r²SCAN's anharmonic X–H stretches were on average 2.6% from 12 measured ones, some of them on free surfaces. That failed our check, as it did no better between like cases than predicting no change. Against 10 measured levels of dangling bonds at Si and SiC under SiO₂, HSE06 was 0.58 eV off on average (28% of the gap). That failed our check, as it did no better between like cases than predicting no change. On Si its +1/0 levels were on average 0.31 eV too low (28%), and its 0/−1 levels 0.13 eV too high (12%). On SiC those of a C adatom over a second-layer C, which may not be the measured centre, were 2.01 eV too high (62%). On the hollow site, which was tried afterwards, its +1/0 level was 0.43 eV too low (13%), and its 0/−1 level 0.92 eV too high (28%). Against 46 measured levels of main-group defects in bulk crystals, placed in the middle of such stacks' channels, HSE06 gave a value for 43, and was 0.13 eV off on average (7% of the gap). That missed our marks, but beat predicting no change between like cases. Against 24 measured levels of transition metals placed likewise, HSE06 was 0.18 eV off on average (13% of the gap). That passed our check. Against 9 measured levels in insulators, which are less surely assigned, HSE06 gave a value for 7, and was 0.54 eV off on average (8% of the insulator's calculated gap), mostly too low. That missed our marks, but beat predicting no change between like cases. Against 36 measured valence offsets at insulators, HSE06 was 0.73 eV off on average (36% of their size), mostly too low. That missed our marks, but beat predicting no change between like cases. HSE06's isotropic hyperfine couplings were a median of 22% from 9 measured ones. That missed our marks, but beat predicting no change between like cases."], "members": [{"member": "Mg", "note": "At mid-gap HSE06 has the charge −1 when bare, and 0 with the passivant.", "HSE06": -0.54, "HISS": -0.55, "r²SCAN": -0.33}, {"member": "Si", "note": "At mid-gap HSE06 has the charge +1 when bare, and +2 with the passivant. In HSE06's charge +1 the passivant is beyond a covalent bond's length from every atom of the stack. In HSE06's charge +2 and +1 the passivant isn't bonded to Si276, as it is in the rest. A level between the two sorts moves the passivant, which may have a barrier.", "r²SCAN": 1.29}]}]}